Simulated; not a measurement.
{"formula": "Zr2Rh5Si", "space_group": "Pbam", "property": "electric field gradients and quadrupole couplings", "method": {"name": "r²SCAN", "program": "dft", "known_error": "In our tests on 74 crystals, 83 quadrupole couplings of various elements lay typically 10% from the measured ones, and within 25% four times in five, though small ones can be far off."}, "notes": ["The gradients are for atoms at rest. Vzz is the tensor's principal value of largest size. A coupling is the size of eQVzz/h, for the isotope's tabulated quadrupole moment Q (Stone, IAEA, INDC(NDS)-0833, 2021). A site's number counts its element's sites in the structure's order."], "caution": "Some of these results are doubtful; see the notes after them.", "values": {"sites": {"Zr": {"Vzz_1e21_V_per_m2": 1.7, "asymmetry": 0.58, "Vzz_axis": "along c", "isotope": "91Zr", "quadrupole_coupling_size_MHz": 7.24, "highest_NQR_line_MHz": 2.05}, "Rh1": {"Vzz_1e21_V_per_m2": -6.99, "asymmetry": 0.32}, "Rh2": {"Vzz_1e21_V_per_m2": -3.77, "asymmetry": 0.5}, "Rh3": {"Vzz_1e21_V_per_m2": -7.21, "asymmetry": 0.62}, "Si": {"Vzz_1e21_V_per_m2": 2.64, "asymmetry": 0.71}}}, "structure": {"cell": {"a": 5.543, "b": 10.829, "c": 3.999}, "sites": [["Zr", "4g", 0.1789, 0.1406, 0], ["Rh", "2b", 0, 0, 0.5], ["Rh", "4g", 0.1816, 0.3972, 0], ["Rh", "4h", 0.0681, 0.7417, 0.5], ["Si", "2d", 0, 0.5, 0.5]], "relaxed_in": "r²SCAN", "starting_structure": "a guess, made by putting other elements into another crystal's structure, and relaxing or resizing it with learned potentials"}, "ground_state": {"method": "r²SCAN", "program": "dft", "energy_above_hull_meV_per_atom": 0, "magnetic_order": "none"}, "notes_on_the_results": {"notes": ["At Rh1, Rh2, Rh3 and Si, a coarser mesh of k-points may change the gradient by up to a quarter, or by 0.04 × 10²¹ V/m² where it is small."]}, "run_times": {"this_property": ["r²SCAN single point with electric field gradients, 2 runs (16 atoms): 14 s (378 k-points) and 29 s (800 k-points) on 16 vCPUs (AMD EPYC)."]}}